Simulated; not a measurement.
{"formula": "Sr2YAsO6", "space_group": "R-3", "property": "effective masses", "method": {"name": "r²SCAN without spin–orbit coupling or phonons, as the bare bands' conductivity masses, averaged over each edge's carriers at 300 K", "program": "The DFT code and BoltzTraP2 26.3.1", "known_error": "In our tests against HSE06 with spin–orbit coupling, r²SCAN's mean masses were 8% off for the electrons of 12 semiconductors and 13% off for the holes of nine, which were mostly too light."}, "notes": ["A carrier's mass is the harmonic mean over directions.", "The distance to the next band is the least at one k-point, among the states within 0.1 eV of the edge.", "Coordinates of k are in the reciprocal axes of the conventional cell.", "The remaining notes are on the crystal's structure and ground state.", "The gap in r²SCAN is typically 20 to 30% too narrow, by our tests."], "values": {"electron_mass_mₑ": 0.57, "electron_masses_by_direction_mₑ": {"in the ab plane": 0.55, "along c": 0.59}, "electron_density_of_states_mass_mₑ": 1.2, "effective_density_of_conduction_states_at_300_K_per_cm3": 3.1e+19, "conduction_bottom_at": "zone-boundary point k = (0, 0.5, 1)", "distance_to_the_next_conduction_band_eV": 1.95, "hole_mass_mₑ": 2.6, "hole_masses_by_direction_mₑ": {"in the ab plane": 2.6, "along c": 2.7}, "hole_density_of_states_mass_mₑ": 9.3, "effective_density_of_valence_states_at_300_K_per_cm3": 7.1e+20, "valence_top_at": "zone-boundary point k = (0, 0.5, 1)", "distance_to_the_next_valence_band_eV": 0.0}, "structure": {"cell": {"a": 5.697, "c": 13.804}, "sites": [["Sr", "6c", 0, 0, 0.2516], ["Y", "3a", 0, 0, 0], ["As", "3b", 0, 0, 0.5], ["O", "18f", 0.0321, 0.4723, 0.2434]], "relaxed_in": "r²SCAN", "starting_structure": "a calculated one from the Alexandria database"}, "ground_state": {"method": "r²SCAN", "program": "dft", "energy_above_hull_meV_per_atom": 60, "magnetic_order": "none"}, "run_times": {"this_property": ["r²SCAN single point with band energies (10 atoms, 4×4×4 k-mesh, bands at 74 k-points): 19 s on 4 vCPUs (Intel Xeon).", "r²SCAN single point with band energies, 4 runs (10 atoms, 4×4×4 k-mesh): from 6 s (bands at 260 k-points) to 9 s (bands at 320 k-points) on 16 vCPUs (AMD EPYC), summing to 30 s.", "BoltzTraP2, band interpolation and Boltzmann transport (10 atoms, 4 bands, 593 irreducible k-points): 7 s on 4 vCPUs (AMD EPYC).", "Together these used 9.7 vCPU-minutes."]}}